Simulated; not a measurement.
{"formula": "VO2", "space_group": "C2/m", "property": "refractive index and optical absorption", "method": {"name": "r²SCAN+U by independent particles, moved to HSE06's gap, without excitons, local fields, phonons or spin–orbit coupling", "program": "dft", "known_error": "We have no test on magnets, and in our tests on 54 other crystals with direct gaps over 1.2 eV, it missed the refractive index measured below the gap by 3% on average."}, "notes": ["HSE06 can hold up moments and open a false gap in a compound that is really a metal, as many with one d electron or a mixed valence are.", "The onsets share the error of HSE06's gap. In our tests on seven magnetic oxides of Ti or V, HSE06's gap was 0.9 to 2.2 eV wider than the measured one.", "Coordinates of k are in the reciprocal axes of the conventional cell.", "The remaining notes are on the crystal's structure and ground state.", "A real form can lie above another if it is made at high pressure or temperature. DFT can also misrank two forms, as r²SCAN puts rutile above anatase, and hcp Co above bcc.", "r²SCAN+U can choose the wrong magnetic order, or give one to a crystal that really has none.", "A U can give moments to a compound with one d electron that really has none, as it does the metal SrVO₃, and VO₂, whose ions really pair."], "caution": "Some of these results are doubtful; see the notes after them.", "structure": {"cell": {"a": 8.878, "b": 5.993, "c": 4.458, "beta": 90.48}, "sites": [["V", "4g", 0, 0.2396, 0], ["V", "4i", 0.2582, 0, 0.4866], ["O", "4i", 0.0972, 0, 0.7979], ["O", "4i", 0.3956, 0, 0.1997], ["O", "8j", 0.149, 0.2561, 0.2984]], "relaxed_in": "r²SCAN+U (U = 1 eV on V)", "starting_structure": "a calculated one from the Materials Project"}, "values": {"refractive_index_at_long_wavelengths": 2.71, "electronic_permittivity": 7.33, "refractive_index_at_589_nm": 3.1, "refractive_index_at_589_nm_by_polarisation": {"along b": 2.93, "at 33° from a": 3.1, "at 33° from c": 3.27}, "birefringence_at_long_wavelengths": 0.158, "birefringence_at_589_nm": 0.333, "abbe_number": null, "onset_of_direct_absorption_at_1_per_μm_eV": 2.2, "onset_above_band_gap_eV": 0.33, "onset_of_direct_absorption_at_10_per_μm_eV": 2.5, "direct_absorption_at_589_nm_per_μm": 0, "efficiency_of_an_ideal_solar_cell_0.5_μm_thick_by_direct_absorption_percent": 15.4}, "measured": ["Measured on VO2 (P21/c): electronic permittivity 12 (295 K, infrared micro-transmission).", "Measured on VO2 (P21/c): electronic permittivity 9.7.", "Measured on VO2 (P21/c): refractive index 2.59.", "Measured on VO2 (P21/c): refractive index 2.76 (at 3400 nm).", "Measured on VO2 (P21/c): refractive index 2.51 (at 630 nm)."], "ground_state": {"method": "r²SCAN+U", "program": "dft", "energy_above_hull_meV_per_atom": 9, "magnetic_order": "ferromagnetic", "kind_of_order_is_decided_in_this_method": false}, "notes_on_the_results": {"notes": ["Every transition is moved up by 1.44 eV, which makes the least direct gap 2.16 eV, as in HSE06. The band gap in HSE06 is 1.87 eV, and without phonons nothing is absorbed between the two.", "The transition across r²SCAN+U's least direct gap, at a point near k = (0.45, 0.51, 0.12), is weak: its Kane energy 2|p|²/m is 0.01 eV, as a mean over polarisations. The first transition at that point whose mean Kane energy is 1 eV or more lies 2.54 eV higher.", "The polarisations' onsets lie close together: their spread, from where one reaches 1 per μm to where all do, is 0.07 eV.", "The mean index rises by 0.2704 from 656 to 486 nm, for an Abbe number of 7.8, which doesn't count, since the crystal absorbs at or near those wavelengths.", "Sunlight (AM1.5G) offers 17.8 mA/cm² above the band gap of 1.87 eV, of which a film 500 nm thick on a mirror, with no reflection at its front, absorbs 10.7. With only the radiative loss of a perfect absorber with that gap, a film's efficiency would be 15.4%. That is as uncertain as the absorption near the edge.", "The shift exceeds the gap that it corrects, so the strength of the absorption near the edge is uncertain. Where that absorption is strong, the index is uncertain too, even at long wavelengths. In a magnet one shift for all transitions is crude, and those within an ion's own shell, which colour many such crystals, are missing.", "The remaining notes are on the crystal's structure and ground state.", "The crystal lies 9 meV per atom above another structure of this formula, one from our own calculations in space group P2_1/c.", "The magnetic order is undecided, since the lowest states are too close to rank with confidence.", "The gap depends on the order: in r²SCAN+U and on the same k-points, another state, with opposed spins and no net moment, has a gap that is 0.49 eV wider."]}, "run_times": {"this_property": ["HSE06 single point with band energies (12 atoms, 75 k-points, bands at 5 k-points, spin-polarised): 2.2 min on 16 vCPUs (AMD EPYC).", "r²SCAN+U single point with independent-particle optics, 2 runs (12 atoms, 400 k-points, spin-polarised): 30 s (1 k-point for the optics, 36 empty bands) and 3.6 min (50 empty bands) on 16 vCPUs (AMD EPYC).", "Together these used 1.7 vCPU-hours."]}}